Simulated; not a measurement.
{"material": "VZn₃ on Si(001)", "family": "metallic compounds on silicon and germanium", "design": {"semiconductor": "Si", "face": "(001)", "contact": "VZn3"}, "name": "VZn₃ on Si(001)", "semiconductor": "Si", "semiconductor_face": "(001)", "contact": "VZn3", "contact_structure": "relaxed from COD 1527225", "contact_space_group": "Pm-3m", "spin": "none, so any magnetic order is left out", "terminating_element": null, "segregated_element": null, "method": "Periodic cells of alternating semiconductor and contact, each with two interfaces and its own orientation of the contact, which takes the strain. The learned potential PET-MAD chose each cell's endings and arrangement. Our DFT code then relaxed all but the semiconductor's middle in r²SCAN (PAW, 480 eV). A barrier joins r²SCAN's Fermi level to the bulk's HSE06 band edges through the electrostatic potential in that middle, with spin–orbit coupling in the valence edge. It and the interface energy are means of the cell's two interfaces. The interface energy is against the bulk semiconductor and the strained contact, whose strain energy is the learned potential's, at the chemical potentials given, which are in the middle of any range that is left free, and against the pure element for any added atoms. That with no reservoir has each cell at the potentials that favour it least, of those that the two crystals allow. A relaxation has settled once its forces are under 0.12 eV/Å and the next step promises under 0.03 eV, or once they are under 0.35 eV/Å and two steps have gained under 0.03 eV.", "check_against_measurements": {"summary": "This method failed its comparison with measurements on such contacts. Against published barriers of 12 compound contacts on Si and Ge, half of them sputtered nitrides and most with one reading, it was 0.30 eV off (root mean square). The difference between two contacts was 0.36 eV off, which is worse than the 0.26 eV of predicting none, and had the right sign in only 7 of 18 pairs that differ by 0.2 eV or more. Three of the nitrides, including the worst miss, had an amorphous layer at the interface, which the calculation lacks, but it fails without them too. SiGe and interface energies are unchecked. So these values are this method's, and aren't known to be a real contact's.", "properties": {}}, "notes": ["every interface is clean and at 0 K; the search lets the outer 3 to 4 Å of each crystal mix, which for a reactive metal can take up most or all of the contact, as that may be only 11 Å thick", "the search is short and can miss the lowest arrangement, and the barriers have no image lowering or band bending", "the k-mesh is shifted to leave out the zone's centre, so states at a band's very edge aren't sampled; a negative barrier means that the Fermi level lies in the band, and its size is rough", "VASP supplied the band edges' small steps from the k-mesh to the true extrema, and the spin–orbit shift"], "caution": "Some of these results are doubtful; see the notes after them.", "electron_barrier_eV": 0.28, "hole_barrier_eV": 0.84, "hse06_band_gap_eV": 1.12, "interface_energy_J_per_m2": 1.05, "interface_energy_with_no_reservoir_J_per_m2": 1.12, "values_are": "means over the cells", "cells_without_a_result": 0, "barrier_standard_error_eV": 0.08, "barrier_standard_error_is": "from the 0.14 eV by which such a contact's cells usually scatter", "chemical_potentials_against_the_elements_eV": {"Si": 0.0, "V": -0.17, "Zn": -0.06}, "cells": [{"contact_face": "(100)", "contact_strains_percent": [1.8, 1.8], "area_angstrom2": 59.2, "formula": "Si68V18Zn40", "electron_barrier_eV": 0.21, "hole_barrier_eV": 0.9, "interface_energy_J_per_m2": 0.85, "depth_of_the_deepest_atom_whose_bonding_differs_from_the_bulks_angstrom": 4.1, "k_mesh": [4, 4, 1], "largest_force_eV_per_angstrom": 0.093, "relaxation_settled": true, "thickest_mixed_layer_angstrom": 0.0, "contact_atoms": 58, "contact_atoms_over_3.6_angstrom_from_the_semiconductors": 32, "structure_from_the_learned_potential": {"lattice_angstrom": [[7.693, 0.0, 0.0], [0.0, 7.693, 0.0], [1.918, -1.939, 36.056]], "species": ["Zn", "Zn", "Zn", "Zn", "Zn", "Zn", "Zn", "Zn", "Zn", "Zn", "V", "V", "V", "V", "Zn", "Zn", "Si", "Si", "Si", "Si", "V", "Si", "Si", "Si", "Si", "Si", "Si", "Si", "Si", "Si", "Si", "Si", "Si", "Si", "Si", "Si", "Si", "Si", "Si", "Si", "Si", "Si", "Si", "Si", "Si", "Si", "Si", "Si", "Si", "Si", "Si", "Si", "Si", "Si", "Si", "Si", "Si", "Si", "Si", "Si", "Si", "Si", "Si", "Si", "Si", "Si", "Si", "Si", "Si", "Si", "Si", "Si", "Si", "Si", "Si", "Si", "Si", "Si", "Si", "Si", "Si", "V", "Si", "Si", "Si", "Si", "Zn", "Zn", "V", "V", "V", "V", "Zn", "Zn", "Zn", "Zn", "Zn", "Zn", "Zn", "Zn", "Zn", "Zn", "V", "V", "V", "V", "Zn", "Zn", "Zn", "Zn", "Zn", "Zn", "Zn", "Zn", "Zn", "Zn", "Zn", "Zn", "V", "V", "V", "V", "Zn", "Zn", "Zn", "Zn"], "cartesian_positions_angstrom": [[7.688, 5.765, -13.672], [3.861, 5.765, -13.672], [7.688, 1.946, -13.673], [3.86, 1.945, -13.672], [1.93, 7.701, -13.654], [5.774, 7.7, -13.629], [5.776, 3.853, -13.616], [1.929, 3.852, -13.588], [7.589, 7.701, -11.849], [3.961, 7.701, -11.845], [1.928, 5.796, -11.801], [1.927, 1.907, -11.798], [5.775, 5.682, -11.759], [5.776, 2.023, -11.759], [3.814, 3.853, -11.646], [0.045, 3.852, -11.644], [7.721, 5.927, -10.175], [3.828, 5.926, -10.175], [3.83, 1.784, -10.173], [7.721, 1.781, -10.173], [1.925, 7.698, -10.154], [5.775, 5.766, -8.879], [5.777, 1.932, -8.875], [1.933, 2.029, -8.796], [1.93, 5.669, -8.798], [5.772, 7.694, -7.531], [5.772, 3.85, -7.531], [1.925, 7.693, -7.477], [1.925, 3.849, -7.384], [3.889, 3.847, -6.108], [3.866, 0.001, -6.138], [-0.038, 3.847, -6.108], [-0.016, 0.0, -6.138], [3.846, 5.77, -4.76], [3.846, 1.923, -4.76], [0.0, 5.77, -4.76], [0.0, 1.923, -4.76], [5.77, 1.923, -3.4], [5.77, 5.77, -3.4], [1.923, 1.923, -3.4], [1.923, 5.77, -3.4], [5.77, 3.846, -2.04], [5.77, 7.693, -2.04], [1.923, 3.846, -2.04], [1.923, 7.693, -2.04], [0.0, 0.0, -0.68], [0.0, 3.846, -0.68], [3.846, 0.0, -0.68], [3.846, 3.846, -0.68], [0.0, 1.923, 0.68], [0.0, 5.77, 0.68], [3.846, 1.923, 0.68], [3.846, 5.77, 0.68], [1.923, 5.77, 2.04], [1.923, 1.923, 2.04], [5.77, 5.77, 2.04], [5.77, 1.923, 2.04], [1.923, 7.693, 3.4], [1.923, 3.846, 3.4], [5.77, 7.693, 3.4], [5.77, 3.846, 3.4], [3.846, 3.846, 4.76], [3.846, 0.0, 4.76], [0.0, 3.846, 4.76], [0.0, 0.0, 4.76], [3.858, 5.774, 6.12], [3.858, 1.917, 6.12], [7.677, 5.774, 6.121], [7.678, 1.918, 6.121], [1.922, 1.876, 7.459], [1.921, 5.807, 7.458], [5.768, 1.897, 7.507], [5.767, 5.785, 7.507], [1.922, 3.842, 8.733], [5.762, 3.841, 8.839], [5.764, 7.686, 8.902], [1.919, 7.687, 8.884], [0.102, 3.841, 10.147], [3.733, 3.84, 10.157], [0.006, 7.687, 10.237], [3.83, 7.686, 10.239], [5.768, 3.838, 11.504], [7.544, 1.94, 11.53], [3.998, 1.938, 11.532], [7.546, 5.737, 11.532], [3.989, 5.738, 11.534], [1.921, 1.959, 13.002], [1.92, 5.722, 13.007], [3.749, 7.682, 13.112], [0.095, 7.681, 13.114], [7.67, 3.837, 13.158], [3.867, 3.836, 13.158], [5.77, 1.808, 13.205], [5.768, 5.872, 13.203], [1.921, 3.838, 14.946], [1.922, 7.684, 14.972], [5.768, 7.684, 14.983], [5.768, 3.837, 15.013], [0.014, 1.904, 15.029], [3.832, 1.904, 15.028], [0.012, 5.771, 15.03], [3.832, 5.77, 15.029], [3.84, 7.684, 16.86], [3.843, 3.837, 16.846], [7.697, 7.684, 16.862], [7.694, 3.837, 16.846], [5.768, 1.911, 16.86], [5.768, 5.767, 16.86], [1.923, 1.919, 16.855], [1.922, 5.76, 16.854], [3.846, 1.917, 18.712], [3.845, 5.758, 18.71], [7.692, 1.917, 18.706], [7.692, 5.758, 18.704], [5.765, 7.685, 18.709], [5.765, 3.838, 18.703], [1.923, 7.685, 18.706], [1.923, 3.838, 18.701], [3.845, 7.686, 20.565], [3.846, 3.835, 20.567], [7.692, 7.689, 20.55], [7.692, 3.832, 20.552], [5.766, 1.917, 20.562], [5.773, 5.762, 20.556], [1.925, 1.917, 20.561], [1.917, 5.762, 20.555]]}, "structure_relaxed_in_r2scan": {"lattice_angstrom": [[7.693, 0.0, 0.0], [0.0, 7.693, 0.0], [1.918, -1.93, 36.081]], "species": ["Zn", "Zn", "Zn", "Zn", "Zn", "Zn", "Zn", "Zn", "Zn", "Zn", "V", "V", "V", "V", "Zn", "Zn", "Si", "Si", "Si", "Si", "V", "Si", "Si", "Si", "Si", "Si", "Si", "Si", "Si", "Si", "Si", "Si", "Si", "Si", "Si", "Si", "Si", "Si", "Si", "Si", "Si", "Si", "Si", "Si", "Si", "Si", "Si", "Si", "Si", "Si", "Si", "Si", "Si", "Si", "Si", "Si", "Si", "Si", "Si", "Si", "Si", "Si", "Si", "Si", "Si", "Si", "Si", "Si", "Si", "Si", "Si", "Si", "Si", "Si", "Si", "Si", "Si", "Si", "Si", "Si", "Si", "V", "Si", "Si", "Si", "Si", "Zn", "Zn", "V", "V", "V", "V", "Zn", "Zn", "Zn", "Zn", "Zn", "Zn", "Zn", "Zn", "Zn", "Zn", "V", "V", "V", "V", "Zn", "Zn", "Zn", "Zn", "Zn", "Zn", "Zn", "Zn", "Zn", "Zn", "Zn", "Zn", "V", "V", "V", "V", "Zn", "Zn", "Zn", "Zn"], "cartesian_positions_angstrom": [[7.687, 5.752, -13.692], [3.863, 5.751, -13.69], [7.686, 1.943, -13.691], [3.863, 1.944, -13.693], [1.927, 7.692, -13.642], [5.775, 7.693, -13.64], [5.776, 3.849, -13.611], [1.927, 3.849, -13.604], [7.586, 7.694, -11.871], [3.961, 7.693, -11.87], [1.93, 5.778, -11.771], [1.926, 1.914, -11.777], [5.773, 5.711, -11.751], [5.772, 1.983, -11.752], [3.854, 3.847, -11.643], [0.0, 3.848, -11.643], [7.698, 5.905, -10.197], [3.848, 5.903, -10.194], [3.846, 1.79, -10.196], [7.699, 1.794, -10.196], [1.925, 7.695, -10.202], [5.774, 5.763, -8.883], [5.772, 1.929, -8.885], [1.926, 1.989, -8.812], [1.928, 5.707, -8.813], [5.772, 7.693, -7.53], [5.77, 3.846, -7.53], [1.926, 7.694, -7.462], [1.924, 3.848, -7.421], [3.88, 3.846, -6.119], [3.865, -0.0, -6.14], [-0.032, 3.846, -6.118], [-0.014, 0.0, -6.14], [3.846, 5.77, -4.76], [3.846, 1.923, -4.76], [0.0, 5.77, -4.76], [0.0, 1.923, -4.76], [5.77, 1.923, -3.4], [5.77, 5.77, -3.4], [1.923, 1.923, -3.4], [1.923, 5.77, -3.4], [5.77, 3.846, -2.04], [5.77, 7.693, -2.04], [1.923, 3.846, -2.04], [1.923, 7.693, -2.04], [0.0, 0.0, -0.68], [0.0, 3.846, -0.68], [3.846, 0.0, -0.68], [3.846, 3.846, -0.68], [0.0, 1.923, 0.68], [0.0, 5.77, 0.68], [3.846, 1.923, 0.68], [3.846, 5.77, 0.68], [1.923, 5.77, 2.04], [1.923, 1.923, 2.04], [5.77, 5.77, 2.04], [5.77, 1.923, 2.04], [1.923, 7.693, 3.4], [1.923, 3.846, 3.4], [5.77, 7.693, 3.4], [5.77, 3.846, 3.4], [3.846, 3.846, 4.76], [3.846, 0.0, 4.76], [0.0, 3.846, 4.76], [0.0, 0.0, 4.76], [3.855, 5.774, 6.125], [3.856, 1.918, 6.125], [7.684, 5.774, 6.125], [7.684, 1.918, 6.125], [1.923, 1.887, 7.474], [1.924, 5.801, 7.474], [5.77, 1.903, 7.508], [5.77, 5.787, 7.508], [1.924, 3.843, 8.776], [5.77, 3.845, 8.826], [5.771, 7.691, 8.897], [1.923, 7.689, 8.888], [0.069, 3.842, 10.17], [3.78, 3.843, 10.172], [0.009, 7.688, 10.244], [3.838, 7.69, 10.242], [5.772, 3.84, 11.559], [7.563, 1.921, 11.553], [3.981, 1.92, 11.554], [7.559, 5.762, 11.554], [3.978, 5.764, 11.551], [1.924, 1.914, 13.0], [1.922, 5.769, 13.0], [3.787, 7.687, 13.107], [0.059, 7.686, 13.109], [7.685, 3.84, 13.132], [3.853, 3.844, 13.126], [5.77, 1.806, 13.227], [5.768, 5.875, 13.226], [1.925, 3.84, 14.96], [1.924, 7.689, 14.967], [5.768, 7.688, 14.996], [5.767, 3.84, 14.996], [0.019, 1.906, 15.047], [3.827, 1.907, 15.047], [0.019, 5.776, 15.048], [3.827, 5.775, 15.046], [3.837, 7.69, 16.862], [3.851, 3.838, 16.845], [7.702, 7.687, 16.86], [7.689, 3.84, 16.84], [5.768, 1.912, 16.869], [5.768, 5.769, 16.869], [1.924, 1.918, 16.861], [1.925, 5.764, 16.857], [3.847, 1.92, 18.724], [3.846, 5.761, 18.718], [7.692, 1.92, 18.712], [7.694, 5.76, 18.709], [5.766, 7.688, 18.726], [5.767, 3.84, 18.718], [1.926, 7.686, 18.724], [1.926, 3.841, 18.712], [3.846, 7.683, 20.595], [3.844, 3.845, 20.591], [7.693, 7.696, 20.576], [7.696, 3.831, 20.574], [5.769, 1.919, 20.579], [5.775, 5.762, 20.567], [1.924, 1.918, 20.575], [1.917, 5.762, 20.567]]}}, {"contact_face": "(110)", "contact_strains_percent": [1.8, -4.1], "area_angstrom2": 59.2, "formula": "Si62V18Zn44", "electron_barrier_eV": 0.32, "hole_barrier_eV": 0.8, "interface_energy_J_per_m2": 1.12, "depth_of_the_deepest_atom_whose_bonding_differs_from_the_bulks_angstrom": 4.2, "k_mesh": [6, 4, 1], "largest_force_eV_per_angstrom": 0.072, "relaxation_settled": true, "thickest_mixed_layer_angstrom": 1.6, "contact_atoms": 62, "contact_atoms_over_3.6_angstrom_from_the_semiconductors": 36, "structure_from_the_learned_potential": {"lattice_angstrom": [[3.846, 3.846, 0.0], [-7.693, 7.693, 0.0], [-1.278, -0.545, 34.432]], "species": ["V", "Zn", "V", "V", "Zn", "Zn", "Zn", "Zn", "Zn", "Zn", "Zn", "Zn", "Zn", "V", "Zn", "Zn", "V", "V", "Si", "Si", "Zn", "Si", "Si", "V", "Si", "Si", "Si", "Si", "Si", "Si", "Si", "Si", "Si", "Si", "Si", "Si", "Si", "Si", "Si", "Si", "Si", "Si", "Si", "Si", "Si", "Si", "Si", "Si", "Si", "Si", "Si", "Si", "Si", "Si", "Si", "Si", "Si", "Si", "Si", "Si", "Si", "Si", "Si", "Si", "Si", "Si", "Si", "Si", "Si", "Si", "Si", "Si", "Si", "Si", "Si", "Si", "Si", "Si", "V", "Si", "Si", "V", "Zn", "Zn", "Si", "Zn", "Zn", "Si", "V", "V", "Zn", "V", "Zn", "Zn", "Zn", "Zn", "Zn", "Zn", "Zn", "Zn", "Zn", "Zn", "Zn", "V", "V", "V", "Zn", "Zn", "Zn", "Zn", "Zn", "Zn", "Zn", "Zn", "Zn", "V", "V", "V", "Zn", "Zn", "Zn", "Zn", "Zn", "Zn"], "cartesian_positions_angstrom": [[-1.859, 9.551, -14.513], [-3.798, 7.629, -14.492], [3.244, 4.442, -14.468], [-3.109, 3.126, -14.435], [1.316, 2.516, -14.401], [-1.185, 5.052, -14.367], [-4.145, 9.916, -13.181], [-3.448, 5.37, -13.097], [-1.524, 7.302, -13.097], [-6.08, 7.986, -13.065], [-0.876, 2.791, -13.012], [1.078, 4.73, -13.0], [-1.918, 9.594, -11.957], [-3.829, 7.67, -11.832], [-3.119, 3.171, -11.683], [-0.432, 0.481, -11.508], [-1.299, 5.131, -11.498], [1.448, 2.428, -11.481], [0.85, 4.732, -10.448], [-0.726, 2.88, -10.427], [-1.424, 7.538, -10.466], [-3.861, 9.705, -10.357], [-3.837, 5.82, -10.24], [-5.663, 7.768, -10.224], [1.758, 2.148, -8.997], [-1.88, 5.582, -8.983], [-1.98, 9.622, -8.792], [-1.888, 1.91, -8.66], [-1.932, 7.599, -7.576], [-5.77, 7.8, -7.559], [-1.986, 3.852, -7.407], [1.996, 3.823, -7.398], [0.067, -0.011, -6.102], [0.0, 3.844, -6.116], [-0.064, 7.704, -6.108], [-3.852, 7.702, -6.176], [0.0, 1.923, -4.76], [0.0, 5.77, -4.76], [-3.846, 5.77, -4.76], [-3.846, 9.616, -4.76], [-5.77, 5.77, -3.4], [1.923, 1.923, -3.4], [-1.923, 1.923, -3.4], [-1.923, 5.77, -3.4], [-5.77, 7.693, -2.04], [1.923, 3.846, -2.04], [-1.923, 3.846, -2.04], [-1.923, 7.693, -2.04], [0.0, 7.693, -0.68], [-3.846, 7.693, -0.68], [0.0, 0.0, -0.68], [0.0, 3.846, -0.68], [-3.846, 5.77, 0.68], [-3.846, 9.616, 0.68], [0.0, 1.923, 0.68], [0.0, 5.77, 0.68], [-1.923, 1.923, 2.04], [-1.923, 5.77, 2.04], [-1.923, 9.616, 2.04], [-5.77, 9.616, 2.04], [-1.923, 3.846, 3.4], [-1.923, 7.693, 3.4], [-5.77, 7.693, 3.4], [1.923, 3.846, 3.4], [0.0, 0.0, 4.76], [0.0, 3.846, 4.76], [-3.846, 3.846, 4.76], [-3.846, 7.693, 4.76], [0.05, 1.922, 6.186], [-0.01, 5.763, 6.09], [-3.896, 5.746, 6.07], [-3.868, 9.658, 6.138], [-1.967, 5.674, 7.365], [-5.763, 5.85, 7.466], [1.852, 5.828, 7.486], [-5.665, 9.402, 7.653], [-2.482, 7.687, 8.485], [2.033, 3.811, 8.855], [-0.074, 2.087, 8.882], [-2.221, 3.905, 8.997], [-4.872, 7.407, 9.049], [-0.824, 6.173, 9.517], [-7.417, 7.489, 10.324], [-0.97, 8.656, 10.397], [-0.165, 4.0, 10.444], [-5.529, 9.365, 10.438], [1.607, 5.849, 10.621], [-2.898, 6.642, 10.674], [-2.474, 4.457, 11.676], [-5.034, 7.079, 11.66], [-3.18, 9.093, 11.702], [0.031, 2.012, 11.869], [2.02, 3.812, 11.986], [-0.585, 6.454, 12.013], [-7.268, 7.402, 13.151], [-4.76, 4.87, 13.159], [-5.359, 9.279, 13.165], [-0.279, 4.207, 13.243], [-2.186, 2.278, 13.248], [-2.85, 6.769, 13.235], [0.077, 1.948, 14.563], [-2.515, 4.525, 14.542], [-5.065, 7.08, 14.533], [2.001, 3.86, 14.584], [-0.59, 6.458, 14.603], [-3.135, 9.009, 14.561], [-7.298, 7.407, 15.908], [-2.175, 2.28, 15.923], [-4.742, 4.852, 15.913], [-5.38, 9.319, 15.909], [-0.259, 4.2, 15.927], [-2.83, 6.762, 15.928], [1.988, 3.886, 17.268], [-0.572, 6.442, 17.285], [-3.135, 9.008, 17.261], [0.064, 1.961, 17.284], [-2.496, 4.516, 17.276], [-5.064, 7.083, 17.271], [-5.398, 9.341, 18.6], [-0.267, 4.196, 18.642], [-2.808, 6.743, 18.635], [-7.318, 7.425, 18.63], [-2.17, 2.291, 18.642], [-4.72, 4.829, 18.628]]}, "structure_relaxed_in_r2scan": {"lattice_angstrom": [[3.846, 3.846, 0.0], [-7.693, 7.693, 0.0], [-1.292, -0.482, 34.452]], "species": ["V", "Zn", "V", "V", "Zn", "Zn", "Zn", "Zn", "Zn", "Zn", "Zn", "Zn", "Zn", "V", "Zn", "Zn", "V", "V", "Si", "Si", "Zn", "Si", "Si", "V", "Si", "Si", "Si", "Si", "Si", "Si", "Si", "Si", "Si", "Si", "Si", "Si", "Si", "Si", "Si", "Si", "Si", "Si", "Si", "Si", "Si", "Si", "Si", "Si", "Si", "Si", "Si", "Si", "Si", "Si", "Si", "Si", "Si", "Si", "Si", "Si", "Si", "Si", "Si", "Si", "Si", "Si", "Si", "Si", "Si", "Si", "Si", "Si", "Si", "Si", "Si", "Si", "Si", "Si", "V", "Si", "Si", "V", "Zn", "Zn", "Si", "Zn", "Zn", "Si", "V", "V", "Zn", "V", "Zn", "Zn", "Zn", "Zn", "Zn", "Zn", "Zn", "Zn", "Zn", "Zn", "Zn", "V", "V", "V", "Zn", "Zn", "Zn", "Zn", "Zn", "Zn", "Zn", "Zn", "Zn", "V", "V", "V", "Zn", "Zn", "Zn", "Zn", "Zn", "Zn"], "cartesian_positions_angstrom": [[-1.882, 9.535, -14.528], [-3.818, 7.609, -14.516], [3.235, 4.411, -14.47], [-3.136, 3.101, -14.434], [1.301, 2.488, -14.435], [-1.209, 5.023, -14.404], [-4.168, 9.892, -13.198], [-3.46, 5.348, -13.13], [-1.548, 7.274, -13.149], [-6.085, 7.968, -13.1], [-0.889, 2.753, -13.028], [1.059, 4.703, -13.017], [-1.926, 9.566, -11.989], [-3.861, 7.646, -11.831], [-3.147, 3.139, -11.695], [-0.444, 0.458, -11.52], [-1.315, 5.077, -11.501], [1.434, 2.415, -11.482], [0.853, 4.725, -10.448], [-0.751, 2.836, -10.445], [-1.483, 7.493, -10.524], [-3.845, 9.684, -10.393], [-3.848, 5.733, -10.29], [-5.634, 7.755, -10.212], [1.832, 2.144, -8.997], [-1.922, 5.572, -8.99], [-1.963, 9.623, -8.782], [-1.9, 1.907, -8.657], [-1.952, 7.592, -7.573], [-5.768, 7.822, -7.542], [-1.987, 3.855, -7.404], [2.005, 3.823, -7.389], [0.074, -0.014, -6.093], [0.0, 3.838, -6.116], [-0.07, 7.707, -6.114], [-3.86, 7.703, -6.159], [0.0, 1.923, -4.76], [0.0, 5.77, -4.76], [-3.846, 5.77, -4.76], [-3.846, 9.616, -4.76], [-5.77, 5.77, -3.4], [1.923, 1.923, -3.4], [-1.923, 1.923, -3.4], [-1.923, 5.77, -3.4], [-5.77, 7.693, -2.04], [1.923, 3.846, -2.04], [-1.923, 3.846, -2.04], [-1.923, 7.693, -2.04], [0.0, 7.693, -0.68], [-3.846, 7.693, -0.68], [0.0, 0.0, -0.68], [0.0, 3.846, -0.68], [-3.846, 5.77, 0.68], [-3.846, 9.616, 0.68], [0.0, 1.923, 0.68], [0.0, 5.77, 0.68], [-1.923, 1.923, 2.04], [-1.923, 5.77, 2.04], [-1.923, 9.616, 2.04], [-5.77, 9.616, 2.04], [-1.923, 3.846, 3.4], [-1.923, 7.693, 3.4], [-5.77, 7.693, 3.4], [1.923, 3.846, 3.4], [0.0, 0.0, 4.76], [0.0, 3.846, 4.76], [-3.846, 3.846, 4.76], [-3.846, 7.693, 4.76], [0.046, 1.924, 6.157], [0.017, 5.755, 6.114], [-3.914, 5.754, 6.068], [-3.877, 9.664, 6.133], [-1.979, 5.677, 7.348], [-5.778, 5.91, 7.47], [1.912, 5.821, 7.493], [-5.709, 9.43, 7.597], [-2.453, 7.718, 8.473], [2.119, 3.827, 8.832], [-0.021, 2.325, 9.031], [-2.265, 3.931, 9.023], [-4.842, 7.489, 9.027], [-0.827, 6.191, 9.49], [-7.394, 7.546, 10.298], [-0.97, 8.689, 10.414], [-0.245, 4.133, 10.6], [-5.483, 9.429, 10.441], [1.576, 5.934, 10.652], [-2.914, 6.679, 10.664], [-2.5, 4.542, 11.721], [-5.054, 7.136, 11.633], [-3.187, 9.139, 11.711], [0.021, 2.058, 11.804], [1.984, 3.895, 12.002], [-0.615, 6.507, 12.011], [-7.296, 7.448, 13.154], [-4.792, 4.907, 13.185], [-5.381, 9.341, 13.168], [-0.316, 4.24, 13.277], [-2.214, 2.331, 13.269], [-2.882, 6.808, 13.242], [0.049, 1.985, 14.562], [-2.55, 4.563, 14.575], [-5.095, 7.129, 14.538], [1.967, 3.905, 14.596], [-0.621, 6.487, 14.591], [-3.165, 9.051, 14.555], [-7.326, 7.446, 15.91], [-2.207, 2.321, 15.937], [-4.77, 4.89, 15.919], [-5.409, 9.359, 15.907], [-0.293, 4.237, 15.938], [-2.857, 6.801, 15.926], [1.958, 3.921, 17.276], [-0.604, 6.481, 17.296], [-3.166, 9.044, 17.258], [0.033, 2.0, 17.28], [-2.526, 4.556, 17.291], [-5.094, 7.125, 17.263], [-5.426, 9.375, 18.6], [-0.291, 4.233, 18.65], [-2.843, 6.785, 18.634], [-7.347, 7.462, 18.622], [-2.207, 2.322, 18.65], [-4.758, 4.872, 18.627]]}}, {"contact_face": "(100)", "contact_strains_percent": [1.8, 1.8], "area_angstrom2": 74.0, "formula": "Si86V17Zn56", "electron_barrier_eV": 0.32, "hole_barrier_eV": 0.8, "interface_energy_J_per_m2": 1.19, "k_mesh": [4, 4, 1], "largest_force_eV_per_angstrom": 0.069, "relaxation_settled": true, "thickest_mixed_layer_angstrom": 0.9, "contact_atoms": 73, "contact_atoms_over_3.6_angstrom_from_the_semiconductors": 49, "structure_from_the_learned_potential": {"lattice_angstrom": [[3.846, 7.693, 0.0], [-7.693, 3.846, 0.0], [-0.753, 2.735, 37.248]], "species": ["V", "V", "V", "Zn", "Zn", "V", "V", "Zn", "Zn", "Zn", "Zn", "Zn", "Zn", "Zn", "Zn", "Zn", "Zn", "Zn", "Zn", "Zn", "Zn", "V", "Si", "Si", "Si", "Si", "Si", "Si", "Si", "Si", "Si", "Si", "Si", "Si", "Si", "Si", "Si", "Si", "Si", "Si", "Si", "Si", "Si", "Si", "Si", "Si", "Si", "Si", "Si", "Si", "Si", "Si", "Si", "Si", "Si", "Si", "Si", "Si", "Si", "Si", "Si", "Si", "Si", "Si", "Si", "Si", "Si", "Si", "Si", "Si", "Si", "Si", "Si", "Si", "Si", "Si", "Si", "Si", "Si", "Si", "Si", "Si", "Si", "Si", "Si", "Si", "Si", "Si", "Si", "Si", "Si", "Si", "Si", "Si", "Si", "Si", "Si", "Si", "Si", "Si", "Si", "Si", "Si", "Si", "Si", "Si", "Si", "V", "Si", "Zn", "Zn", "Zn", "Zn", "Zn", "Zn", "Zn", "Zn", "Zn", "Zn", "V", "Zn", "Zn", "Zn", "V", "Zn", "Zn", "V", "V", "V", "Zn", "Zn", "Zn", "Zn", "Zn", "Zn", "Zn", "Zn", "Zn", "Zn", "V", "V", "V", "V", "V", "Zn", "Zn", "Zn", "Zn", "Zn", "Zn", "Zn", "Zn", "Zn", "Zn", "Zn", "Zn", "Zn", "Zn", "Zn"], "cartesian_positions_angstrom": [[-3.949, 2.747, -14.316], [-6.296, 5.798, -14.306], [-0.85, 5.013, -14.275], [-3.564, 5.442, -14.274], [-0.447, 7.748, -14.258], [2.216, 7.378, -14.219], [-3.164, 8.141, -14.197], [-1.256, 2.381, -14.214], [-2.783, 10.813, -14.168], [1.8, 4.648, -14.157], [-1.842, 6.482, -12.494], [-4.921, 6.838, -12.465], [1.053, 9.004, -12.441], [0.708, 6.19, -12.393], [-5.059, 4.288, -12.4], [-1.502, 9.289, -12.384], [-0.091, 0.824, -12.376], [-4.389, 9.744, -12.363], [-2.532, 3.979, -12.347], [0.092, 3.532, -12.226], [-3.234, 7.894, -11.093], [2.113, 7.597, -10.456], [-3.858, 5.596, -10.414], [-0.045, 2.003, -10.272], [-0.073, 8.924, -10.202], [-0.066, 6.411, -10.115], [-3.813, 9.913, -9.981], [-5.761, 5.718, -8.963], [-1.997, 5.79, -8.91], [-1.957, 1.915, -8.883], [-1.849, 9.601, -8.75], [1.855, 5.798, -8.728], [-5.784, 7.628, -7.544], [-1.925, 3.856, -7.536], [-5.708, 3.883, -7.48], [-1.987, 7.656, -7.443], [1.949, 7.733, -7.413], [-0.028, 7.693, -6.119], [-3.814, 3.856, -6.116], [-3.898, 7.694, -6.111], [-7.638, 3.848, -6.114], [-0.003, 3.832, -6.151], [0.0, 9.616, -4.76], [-3.846, 5.77, -4.76], [-3.846, 9.616, -4.76], [0.0, 1.923, -4.76], [0.0, 5.77, -4.76], [1.923, 5.77, -3.4], [-1.923, 1.923, -3.4], [-1.923, 5.77, -3.4], [-1.923, 9.616, -3.4], [-5.77, 5.77, -3.4], [1.923, 7.693, -2.04], [-1.923, 3.846, -2.04], [-1.923, 7.693, -2.04], [-5.77, 3.846, -2.04], [-5.77, 7.693, -2.04], [-3.846, 7.693, -0.68], [-7.693, 3.846, -0.68], [0.0, 3.846, -0.68], [0.0, 7.693, -0.68], [-3.846, 3.846, -0.68], [-3.846, 9.616, 0.68], [0.0, 1.923, 0.68], [0.0, 5.77, 0.68], [0.0, 9.616, 0.68], [-3.846, 5.77, 0.68], [-1.923, 5.77, 2.04], [-1.923, 9.616, 2.04], [-5.77, 5.77, 2.04], [1.923, 5.77, 2.04], [-1.923, 1.923, 2.04], [-1.923, 7.693, 3.4], [-5.77, 3.846, 3.4], [-5.77, 7.693, 3.4], [1.923, 7.693, 3.4], [-1.923, 3.846, 3.4], [0.0, 3.846, 4.76], [0.0, 7.693, 4.76], [-3.846, 3.846, 4.76], [-3.846, 7.693, 4.76], [-3.846, 11.539, 4.76], [0.015, 5.77, 6.139], [-0.008, 9.613, 6.119], [-3.851, 5.767, 6.127], [-3.848, 9.621, 6.124], [-0.01, 1.922, 6.11], [-1.93, 1.864, 7.468], [-1.93, 9.678, 7.48], [-5.793, 5.791, 7.476], [-1.92, 5.739, 7.483], [1.946, 5.756, 7.521], [-1.954, 7.725, 8.774], [-1.896, 3.773, 8.802], [-5.823, 3.909, 8.861], [-5.776, 7.677, 8.892], [1.993, 7.669, 8.902], [-0.018, 7.624, 10.093], [-3.846, 3.898, 10.109], [-3.829, 7.631, 10.224], [-0.019, 3.758, 10.247], [-3.816, 11.519, 10.353], [-0.225, 9.643, 11.381], [-0.627, 5.693, 11.442], [-3.165, 5.689, 11.526], [-3.936, 9.517, 11.639], [0.122, 1.915, 11.794], [-1.819, 7.844, 11.826], [-2.126, 2.271, 12.663], [2.172, 5.632, 13.566], [-3.601, 4.141, 13.683], [-5.945, 6.874, 13.691], [-2.811, 9.378, 13.763], [-0.443, 6.328, 13.759], [-0.222, 8.878, 13.766], [-3.248, 6.689, 13.784], [-6.28, 4.36, 13.808], [-0.728, 3.814, 13.813], [2.703, 8.211, 13.882], [-2.393, 2.41, 15.491], [-5.069, 2.809, 15.554], [-4.354, 8.167, 15.582], [1.058, 7.356, 15.598], [-1.66, 7.812, 15.597], [-2.018, 5.142, 15.598], [0.285, 2.02, 15.621], [0.708, 4.719, 15.627], [-4.695, 5.479, 15.656], [-3.915, 10.808, 15.698], [-2.757, 9.309, 17.484], [-1.256, 0.875, 17.435], [-3.527, 3.921, 17.437], [-5.852, 7.019, 17.469], [-0.48, 6.256, 17.461], [2.212, 5.85, 17.483], [-0.074, 8.946, 17.429], [-6.224, 4.314, 17.465], [-0.868, 3.556, 17.435], [-3.16, 6.642, 17.473], [-3.936, 10.869, 19.289], [-2.39, 2.388, 19.303], [-4.699, 5.467, 19.304], [0.675, 4.704, 19.313], [-1.608, 7.793, 19.316], [-4.317, 8.173, 19.326], [1.071, 7.406, 19.305], [-5.078, 2.785, 19.309], [0.292, 2.011, 19.297], [-2.009, 5.089, 19.298], [-2.771, 9.339, 21.164], [-1.239, 0.854, 21.183], [-3.531, 3.934, 21.143], [-5.873, 7.006, 21.143], [-0.46, 6.25, 21.143], [2.227, 5.884, 21.167], [-0.063, 8.939, 21.164], [-6.259, 4.313, 21.156], [-0.868, 3.531, 21.146], [-3.153, 6.627, 21.142]]}, "structure_relaxed_in_r2scan": {"lattice_angstrom": [[3.846, 7.693, 0.0], [-7.693, 3.846, 0.0], [-0.738, 2.738, 37.253]], "species": ["V", "V", "V", "Zn", "Zn", "V", "V", "Zn", "Zn", "Zn", "Zn", "Zn", "Zn", "Zn", "Zn", "Zn", "Zn", "Zn", "Zn", "Zn", "Zn", "V", "Si", "Si", "Si", "Si", "Si", "Si", "Si", "Si", "Si", "Si", "Si", "Si", "Si", "Si", "Si", "Si", "Si", "Si", "Si", "Si", "Si", "Si", "Si", "Si", "Si", "Si", "Si", "Si", "Si", "Si", "Si", "Si", "Si", "Si", "Si", "Si", "Si", "Si", "Si", "Si", "Si", "Si", "Si", "Si", "Si", "Si", "Si", "Si", "Si", "Si", "Si", "Si", "Si", "Si", "Si", "Si", "Si", "Si", "Si", "Si", "Si", "Si", "Si", "Si", "Si", "Si", "Si", "Si", "Si", "Si", "Si", "Si", "Si", "Si", "Si", "Si", "Si", "Si", "Si", "Si", "Si", "Si", "Si", "Si", "Si", "V", "Si", "Zn", "Zn", "Zn", "Zn", "Zn", "Zn", "Zn", "Zn", "Zn", "Zn", "V", "Zn", "Zn", "Zn", "V", "Zn", "Zn", "V", "V", "V", "Zn", "Zn", "Zn", "Zn", "Zn", "Zn", "Zn", "Zn", "Zn", "Zn", "V", "V", "V", "V", "V", "Zn", "Zn", "Zn", "Zn", "Zn", "Zn", "Zn", "Zn", "Zn", "Zn", "Zn", "Zn", "Zn", "Zn", "Zn"], "cartesian_positions_angstrom": [[-3.978, 2.732, -14.287], [-6.309, 5.79, -14.264], [-0.864, 5.007, -14.249], [-3.578, 5.433, -14.323], [-0.467, 7.729, -14.266], [2.189, 7.362, -14.192], [-3.178, 8.145, -14.195], [-1.281, 2.35, -14.218], [-2.803, 10.815, -14.165], [1.788, 4.65, -14.154], [-1.918, 6.474, -12.512], [-4.867, 6.85, -12.498], [1.016, 8.977, -12.422], [0.673, 6.2, -12.379], [-5.04, 4.31, -12.415], [-1.521, 9.263, -12.397], [-0.118, 0.817, -12.349], [-4.394, 9.766, -12.345], [-2.511, 3.963, -12.414], [0.104, 3.498, -12.249], [-3.224, 7.92, -11.085], [2.069, 7.636, -10.345], [-3.857, 5.624, -10.413], [-0.057, 2.038, -10.254], [-0.137, 8.838, -10.205], [-0.051, 6.359, -10.088], [-3.83, 9.913, -9.953], [-5.765, 5.721, -8.973], [-2.012, 5.793, -8.916], [-1.971, 1.93, -8.867], [-1.853, 9.628, -8.742], [1.862, 5.764, -8.7], [-5.785, 7.594, -7.518], [-1.936, 3.873, -7.527], [-5.709, 3.897, -7.47], [-1.976, 7.664, -7.456], [1.957, 7.722, -7.426], [-0.019, 7.695, -6.13], [-3.818, 3.861, -6.109], [-3.885, 7.692, -6.111], [-7.643, 3.848, -6.114], [-0.011, 3.828, -6.148], [0.0, 9.616, -4.76], [-3.846, 5.77, -4.76], [-3.846, 9.616, -4.76], [0.0, 1.923, -4.76], [0.0, 5.77, -4.76], [1.923, 5.77, -3.4], [-1.923, 1.923, -3.4], [-1.923, 5.77, -3.4], [-1.923, 9.616, -3.4], [-5.77, 5.77, -3.4], [1.923, 7.693, -2.04], [-1.923, 3.846, -2.04], [-1.923, 7.693, -2.04], [-5.77, 3.846, -2.04], [-5.77, 7.693, -2.04], [-3.846, 7.693, -0.68], [-7.693, 3.846, -0.68], [0.0, 3.846, -0.68], [0.0, 7.693, -0.68], [-3.846, 3.846, -0.68], [-3.846, 9.616, 0.68], [0.0, 1.923, 0.68], [0.0, 5.77, 0.68], [0.0, 9.616, 0.68], [-3.846, 5.77, 0.68], [-1.923, 5.77, 2.04], [-1.923, 9.616, 2.04], [-5.77, 5.77, 2.04], [1.923, 5.77, 2.04], [-1.923, 1.923, 2.04], [-1.923, 7.693, 3.4], [-5.77, 3.846, 3.4], [-5.77, 7.693, 3.4], [1.923, 7.693, 3.4], [-1.923, 3.846, 3.4], [0.0, 3.846, 4.76], [0.0, 7.693, 4.76], [-3.846, 3.846, 4.76], [-3.846, 7.693, 4.76], [-3.846, 11.539, 4.76], [0.01, 5.772, 6.14], [-0.006, 9.614, 6.117], [-3.849, 5.768, 6.13], [-3.843, 9.621, 6.117], [-0.012, 1.925, 6.103], [-1.926, 1.886, 7.464], [-1.927, 9.679, 7.478], [-5.798, 5.797, 7.466], [-1.921, 5.762, 7.499], [1.953, 5.766, 7.51], [-1.941, 7.747, 8.795], [-1.901, 3.796, 8.807], [-5.827, 3.915, 8.846], [-5.787, 7.685, 8.876], [2.026, 7.681, 8.878], [0.021, 7.628, 10.073], [-3.861, 3.922, 10.1], [-3.843, 7.628, 10.216], [-0.019, 3.769, 10.245], [-3.809, 11.527, 10.358], [-0.212, 9.644, 11.338], [-0.607, 5.715, 11.432], [-3.093, 5.658, 11.524], [-3.967, 9.527, 11.634], [0.103, 1.934, 11.78], [-1.852, 7.858, 11.709], [-2.142, 2.267, 12.654], [2.191, 5.637, 13.585], [-3.552, 4.12, 13.707], [-5.95, 6.882, 13.73], [-2.811, 9.353, 13.748], [-0.467, 6.309, 13.756], [-0.252, 8.871, 13.74], [-3.229, 6.656, 13.773], [-6.296, 4.377, 13.817], [-0.722, 3.775, 13.812], [2.68, 8.217, 13.873], [-2.405, 2.394, 15.48], [-5.082, 2.796, 15.546], [-4.339, 8.15, 15.579], [1.052, 7.349, 15.592], [-1.656, 7.791, 15.584], [-2.01, 5.124, 15.61], [0.274, 2.007, 15.649], [0.707, 4.712, 15.608], [-4.696, 5.462, 15.63], [-3.919, 10.806, 15.658], [-2.768, 9.306, 17.474], [-1.258, 0.851, 17.442], [-3.541, 3.91, 17.439], [-5.853, 7.014, 17.46], [-0.478, 6.248, 17.462], [2.213, 5.846, 17.473], [-0.083, 8.937, 17.429], [-6.229, 4.304, 17.466], [-0.875, 3.547, 17.438], [-3.167, 6.631, 17.469], [-3.943, 10.856, 19.313], [-2.392, 2.381, 19.295], [-4.699, 5.466, 19.305], [0.668, 4.698, 19.318], [-1.615, 7.784, 19.314], [-4.32, 8.163, 19.326], [1.067, 7.395, 19.308], [-5.081, 2.774, 19.307], [0.29, 2.004, 19.296], [-2.01, 5.081, 19.304], [-2.769, 9.325, 21.162], [-1.25, 0.858, 21.183], [-3.54, 3.925, 21.145], [-5.879, 6.997, 21.149], [-0.465, 6.24, 21.161], [2.21, 5.877, 21.175], [-0.065, 8.93, 21.164], [-6.258, 4.317, 21.158], [-0.87, 3.527, 21.161], [-3.151, 6.612, 21.153]]}}], "notes_on_the_results": {"notes": ["in 1 of its 3 cells the two crystals have mixed, so the interface isn't abrupt: the barrier there is that of the mixed layer found, and not of the contact's own crystal and face, and the interface energy includes the heat of that reaction, as far as this thin cell and short search let it go", "the search could add or remove atoms at the chemical potentials given, as if from a reservoir, and the interface energy includes what that gained; had the two crystals been their only source, with pure elements left over, the same cells would give 1.12 J/m², or less if those elements reacted in turn"]}, "run_times": ["structure search with the learned potential PET-MAD, 3 runs (124 to 159 atoms): 738 to 1,157 s each on 16 vCPUs (AMD EPYC).", "r²SCAN relaxation in our DFT code, 3 runs (124 to 159 atoms): 153 to 459 s each on 16 vCPUs (AMD EPYC, Intel Xeon).", "r²SCAN single point in our DFT code (126 atoms): 597 s on 16 vCPUs (AMD EPYC).", "r²SCAN single point in our DFT code, 2 runs (124 to 159 atoms): 192 to 378 s each on 16 vCPUs (AMD EPYC, Intel Xeon)."]}